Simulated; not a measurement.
{"formula": "Cs2Ba3(P2O7)2", "space_group": "P2_12_12_1", "property": "relaxed structure and ground state", "method": {"name": "PBE", "program": "VASP 6.6.1", "in_general": "The crystal is relaxed with density functional theory in VASP, a plane-wave PAW code, using PBE, a GGA functional, with spin. DFT starts from a learned potential's guess (PET-MAD or PET-OMat) where that lies near the starting structure, and from the starting structure too where the guess goes far. A few collinear magnetic orders are tried wherever a moment survives, and the relaxation keeps the starting symmetry unless such an order lowers it. All this is at 0 K, for perfectly ordered crystals, without zero-point energy, spin–orbit coupling, a Hubbard U or long-range dispersion forces. VASP gives the energies, forces and stresses, and our own optimiser moves the atoms and the cell, with the stress corrected for the finite cutoff."}, "structure": {"cell": {"a": 9.06, "b": 9.873, "c": 18.968}, "sites": [["Cs", "4a", 0.0843, 0.1944, 0.1255], ["Cs", "4a", 0.2307, 0.6655, 0.8257], ["Ba", "4a", 0.0652, 0.0374, 0.5056], ["Ba", "4a", 0.0855, 0.1542, 0.8853], ["Ba", "4a", 0.2522, 0.671, 0.1625], ["P", "4a", 0.0182, 0.8714, 0.0109], ["P", "4a", 0.1054, 0.9585, 0.7156], ["P", "4a", 0.1178, 0.9543, 0.2952], ["P", "4a", 0.2174, 0.5844, 0.4951], ["O", "4a", 0.0013, 0.4873, 0.7229], ["O", "4a", 0.0353, 0.3013, 0.5567], ["O", "4a", 0.039, 0.4888, 0.2276], ["O", "4a", 0.0478, 0.7678, 0.0694], ["O", "4a", 0.0851, 0.8176, 0.684], ["O", "4a", 0.1121, 0.0722, 0.6605], ["O", "4a", 0.1167, 0.7068, 0.5064], ["O", "4a", 0.1203, 0.4619, 0.4577], ["O", "4a", 0.1503, 0.9872, 0.3732], ["O", "4a", 0.1425, 0.974, -0.0014], ["O", "4a", 0.1622, 0.3933, 0.9393], ["O", "4a", 0.1717, 0.8099, 0.2784], ["O", "4a", 0.2178, 0.4722, 0.0637], ["O", "4a", 0.2257, 0.0573, 0.2496]], "relaxed_in": "PBE", "starting_structure": "a measured one from the Crystallography Open Database", "before_relaxation": {"space_group": "P2_12_12_1", "cell": {"a": 9.017, "b": 9.606, "c": 18.689}, "sites": [["Cs", "4a", 0.0827, 0.1917, 0.1283], ["Cs", "4a", 0.2325, 0.6683, 0.8304], ["Ba", "4a", 0.0671, 0.0263, 0.5092], ["Ba", "4a", 0.0837, 0.147, 0.8845], ["Ba", "4a", 0.2485, 0.6662, 0.163], ["P", "4a", 0.0193, 0.8733, 0.0101], ["P", "4a", 0.1033, 0.9589, 0.7141], ["P", "4a", 0.1192, 0.9559, 0.2944], ["P", "4a", 0.2122, 0.5924, 0.4945], ["O", "4a", 0.0076, 0.4829, 0.7265], ["O", "4a", 0.0327, 0.3072, 0.5587], ["O", "4a", 0.0329, 0.4915, 0.2318], ["O", "4a", 0.0467, 0.7639, 0.0676], ["O", "4a", 0.0872, 0.817, 0.68], ["O", "4a", 0.1141, 0.0754, 0.6603], ["O", "4a", 0.1149, 0.7193, 0.5041], ["O", "4a", 0.1158, 0.4661, 0.4591], ["O", "4a", 0.1437, 0.9924, 0.3729], ["O", "4a", 0.1456, 0.9754, 0.0007], ["O", "4a", 0.1679, 0.3882, 0.9384], ["O", "4a", 0.1747, 0.8087, 0.2803], ["O", "4a", 0.225, 0.4612, 0.0643], ["O", "4a", 0.2344, 0.0559, 0.2519]]}}, "values": {"volume_Å3_per_atom": 18.44, "density_g_per_cm3": 4.02, "formation_energy_eV_per_atom": -2.628, "band_gap_eV": 4.76, "least_direct_gap_eV": 4.76, "magnetic_order": "none"}, "measured": ["The calculation began from the structure of COD 7037898 (Li et al., Dalton Transactions, 2016, doi:10.1039/c5dt05026j)."], "notes_on_the_results": {"notes": ["Relaxed Cs₂Ba₃(P₂O₇)₂: space group P2_12_12_1, 92 atoms in the primitive cell, 18.44 Å³ per atom, 4.02 g/cm³", "Neighbours: Cs1 has 11 O at 3.00 to 3.66 Å and 4 P at 3.49 to 3.76 Å [1 more O at 3.86 Å]. Cs2 has 10 O at 3.11 to 3.70 Å [1 more O at 3.92 Å]. Ba1 has 8 O at 2.65 to 3.30 Å. Ba2 has 7 O at 2.59 to 3.01 Å [2 more O at 3.69 to 3.73 Å]. Ba3 has 7 O at 2.69 to 2.96 Å [distorted BaO₇ pentagonal bipyramid]. P1, P2 and P4 have 4 O at 1.53 to 1.67 Å. P3 has 4 O (1 at 1.52, 2 at 1.54 and 1 at 1.65 Å) and 1 Cs at 3.49 Å. O1, O2, O4, O6, O10, O11 and O13 have 1 P at 1.53 to 1.54 Å, 2 Ba at 2.65 to 2.99 Å and 1 Cs at 3.22 to 3.56 Å. O3 has 1 P at 1.52 Å, 1 Ba at 2.91 Å and 3 Cs (1 at 3.18, 1 at 3.52 and 1 at 3.62 Å). O5 has 1 P at 1.53 Å, 1 Ba at 2.59 Å and 2 Cs at 3.20 and 3.35 Å. O7 has 1 P at 1.53 Å, 2 Ba at 2.80 and 3.30 Å and 2 Cs at 3.10 and 3.66 Å. O8 and O14 have 2 P at 1.65 to 1.67 Å (130 to 133° apart) and 2 Cs at 3.00 to 3.35 Å. O9 has 1 P at 1.54 Å, 2 Ba at 2.67 and 2.78 Å and 2 Cs at 3.59 and 3.70 Å. O12 has 1 P at 1.54 Å, 2 Ba at 2.69 and 3.01 Å and 1 Cs at 3.16 Å. The shortest Ba–P distance is 3.36 Å.", "Formation energy: −2.628 eV per atom, from bcc Cs (space group Im-3m), bcc Ba (space group Im-3m), black P (space group Cmce; measured enthalpies usually start from red P or else from white P, which lies higher) and O₂ molecules.", "Magnetism: no moments survive from a start with parallel spins.", "Band gap (PBE): 4.76 eV, direct, at Γ."]}, "run_times": {"this_calculation": ["The learned potential PET-MAD, first guess at the structure, which DFT may not use (92 atoms): 31 s on 4 vCPUs (AMD EPYC).", "VASP, PBE single point, 2 runs (92 atoms): 21 min (4 k-points, spin-polarised, light settings) and 45 min (18 k-points) on 32 vCPUs (AMD EPYC).", "The learned potential PET-OMat, finite-difference Hessian to precondition DFT's relaxation (92 atoms): 41 s on 4 vCPUs (AMD EPYC).", "VASP, PBE relaxation (92 atoms, 4 k-points, 6 steps): 83 min on 32 vCPUs (AMD EPYC).", "VASP, PBE single point with band energies (92 atoms, 8 k-points, bands at 37 k-points): 2.0 h on 32 vCPUs (AMD EPYC).", "Together these used 142 vCPU-hours."]}}